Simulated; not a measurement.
{"formula": "Zr2Co2Al", "space_group": "Cmmm", "property": "relaxed structure and formation energy", "method": {"name": "r²SCAN", "program": "dft", "known_error": "On magnetic metals in our tests, it missed measured formation enthalpies by 0.08 eV per atom and volumes by 2% on average. Its competing phases and elements may have used any of our builds. Put on one zero, their energies agreed within 0.13 meV per atom in nine of ten, but about one magnetic run in fifty ended in another state."}, "notes": ["DFT took every step of the relaxation. No distortion of lower symmetry was looked for, except any that an order of spins or orbitals brings, so the crystal may be unstable against one.", "The hull is built from a list of measured and predicted phases of these elements, in the same method. Most of those were relaxed by a learned potential and then loosely by DFT, which in a few left the potential's cell as it was.", "In our tests the cohesive energies of 22 transition metals missed by 0.4 eV per atom on average, and a compound carries its elements' errors in proportion.", "The states at the Fermi level are averaged over about 0.1 eV.", "The formation energy is relative to ω-Zr (lower in r²SCAN than its usual form), ferromagnetic fcc Co (lower in r²SCAN than its usual form) and fcc Al.", "r²SCAN puts the magnetic metals Cr, Fe and Co too low in energy beside many of their compounds, so one that has been made can seem unstable, most of all where that element is among its competing phases. In our tests, the formation energies of CoSb, Co₂P, Zr₂Co, HfCo₂, FeGe, FeSi and Cr₃Si lay about 0.1 to 0.2 eV per atom above measured ones, but those of Pt's alloys with Cr or Fe (CrPt₃, FePt, FePt₃ and Fe₃Pt) lay about as far below.", "r²SCAN can give a metal moments that are too large, or that the real one lacks, and can choose the wrong order."], "values": {"formation_energy_eV_per_atom": -0.322, "energy_above_hull_meV_per_atom": 124, "cohesive_energy_eV_per_atom": 5.21, "band_gap_eV": 0.0, "states_at_fermi_level_per_eV_per_atom": 0.49, "unenhanced_sommerfeld_coefficient_mJ_per_K2_per_mol_of_atoms": 1.15, "density_g_per_cm3": 6.55, "volume_Å3_per_atom": 16.6, "magnetic_order": "antiferromagnetic", "kind_of_order_is_decided_in_this_method": true, "net_moment_μB_per_formula_unit": 0.0, "dimensions_of_bonding": 3, "is_polar": false, "nearest_neighbours_Å": {"Co–Al": 2.42, "Zr–Co": 2.62}, "neighbours": {"Zr": "6 Co (4 at 2.62 and 2 at 2.75 Å), 4 Al at 3.16 Å and 5 Zr (2 at 3.18, 2 at 3.45 and 1 at 3.70 Å)", "Co": "1 Al at 2.42 Å, 2 Co at 2.61 Å and 6 Zr (4 at 2.62 and 2 at 2.75 Å)", "Al": "2 Co at 2.42 Å (180° apart) and 8 Zr at 3.16 Å"}, "shortest_distances_of_other_pairs_Å": {"Al–Al": 3.18}, "lowest_mixture_of_other_formulas": [{"formula": "Co2ZrAl", "space_group": "Fm-3m", "share_of_atoms": 0.457, "formation_energy_eV_per_atom": -0.513, "structure_is_from": "the Materials Project"}, {"formula": "ZrCo", "space_group": "Pm-3m", "share_of_atoms": 0.343, "formation_energy_eV_per_atom": -0.318, "structure_is_from": "the Materials Project"}, {"formula": "Zr4Al3", "space_group": "P6/mmm", "share_of_atoms": 0.2, "formation_energy_eV_per_atom": -0.512, "structure_is_from": "the Materials Project"}], "energy_above_that_mixture_meV_per_atom": 124, "lower_form_from_a_second_start": {"space_group": "Cmmm", "cell": {"a": 3.436, "b": 13.52, "c": 3.575}, "sites": [["Zr", "4i", 0, 0.129, 0], ["Co", "4j", 0, 0.306, 0.5], ["Al", "2c", 0.5, 0, 0.5]]}}, "structure": {"cell": {"a": 4.01, "b": 13.008, "c": 3.183}, "sites": [["Zr", "4i", 0, 0.1422, 0], ["Co", "4j", 0, 0.3143, 0.5], ["Al", "2c", 0.5, 0, 0.5]], "relaxed_in": "r²SCAN", "before_relaxation": {"source": "a guess, made by putting other elements into a structure that a learned potential had relaxed, and scaling its cell", "space_group": "Cmmm", "cell": {"a": 3.877, "b": 13.645, "c": 3.18}, "sites": [["Zr", "4i", 0, 0.1521, 0], ["Co", "4j", 0, 0.31, 0.5], ["Al", "2c", 0.5, 0, 0.5]]}}, "notes_on_the_results": {"notes": ["Started from a learned potential's guess instead, DFT relaxes the crystal into another form, with space group Cmmm and 16.61 Å³ per atom, which is 21 meV per atom lower. That form is antiferromagnetic, with moments of up to 1.21 μB within atomic spheres.", "Neighbours in that form: Zr has 6 Co (4 at 2.63 and 2 at 2.99 Å), 4 Al at 3.03 Å and 5 Zr (2 at 3.44, 1 at 3.49 and 2 at 3.57 Å). Co has 2 Co at 2.29 Å (97° apart), 1 Al at 2.62 Å and 6 Zr (4 at 2.63 and 2 at 2.99 Å). Al has 2 Co at 2.62 Å (180° apart) and 8 Zr at 3.03 Å. The shortest Al–Al distance is 3.44 Å.", "The other values and the later notes are of the crystal, and not of that form.", "Another structure of this formula, one from OQMD in space group Immm, lies 57 meV per atom below the crystal. That structure has a formation energy of −0.379 eV per atom and 16.2 Å³ per atom, and is listed with 5 atoms in its primitive cell. On its own mesh of k-points, that structure's gap is zero in r²SCAN."]}, "run_times": {"relaxation_and_ground_state": ["The learned potential PET-OMat, first guess at the structure, which DFT may not use (5 atoms): 10 s on 4 vCPUs (Intel Xeon).", "r²SCAN single point, 26 runs: from 10 s (5 atoms, 512 k-points, light settings) to 50 s (5 atoms, 512 k-points, spin-polarised, light settings) on 4 vCPUs (Intel Xeon), summing to 10 min.", "r²SCAN single point, 9 runs (10 atoms, spin-polarised): from 4 s (288 k-points, light settings) to 27 s (336 k-points, light settings) on 16 vCPUs, summing to 96 s.", "r²SCAN relaxation, 4 runs (spin-polarised): from 9 s (5 atoms, 448 k-points, 11 steps) to 44 s (5 atoms, 448 k-points, 7 steps) on 16 vCPUs, summing to 73 s.", "r²SCAN relaxation (5 atoms, 168 k-points, spin-polarised, 5 steps): 25 s on 4 vCPUs (Intel Xeon).", "r²SCAN single point, 4 runs (spin-polarised, light settings): from 75 s (10 atoms, 270 k-points) to 6.8 min (10 atoms, 288 k-points) on 4 vCPUs (Intel Xeon), summing to 14 min.", "r²SCAN single point, 6 runs (10 atoms, spin-polarised, light settings): from 18 s (378 k-points) to 1.8 min (320 k-points) on 16 vCPUs, summing to 4.7 min.", "r²SCAN single point with band energies (10 atoms, 540 k-points, bands at 249 k-points, spin-polarised): 13 s on 16 vCPUs (AMD EPYC).", "Together these used 3.7 vCPU-hours."]}}